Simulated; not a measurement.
{"formula": "Mg2RuH4", "space_group": "Cmcm", "property": "refractive index and optical absorption", "method": {"name": "r²SCAN by independent particles, moved to HSE06's gap, without excitons, local fields, phonons or spin–orbit coupling", "program": "dft", "known_error": "In our tests on 54 crystals with direct gaps over 1.2 eV, it missed the refractive index measured below the gap by 3% on average, while Abbe numbers were about a quarter too high, and absorption near the edge was often only half the measured."}, "notes": ["The onsets share the error of HSE06's gap. In our tests on 13 compounds of Ru, Rh or Os without moments, to which it gave under 2.3 eV, HSE06's gap was always wider than the measured one, by 0.35 eV on average.", "Coordinates of k are in the reciprocal axes of the conventional cell.", "The remaining notes are on the crystal's structure and ground state.", "The gap in r²SCAN is typically 20 to 30% too narrow, by our tests."], "caution": "Some of these results are doubtful; see the notes after them.", "values": {"refractive_index_at_long_wavelengths": 2.43, "electronic_permittivity": 5.9, "refractive_index_at_589_nm": 2.61, "refractive_index_at_589_nm_by_polarisation": {"along a": 2.41, "along b": 2.66, "along c": 2.74}, "birefringence_at_long_wavelengths": 0.225, "birefringence_at_589_nm": 0.331, "abbe_number": null, "onset_of_direct_absorption_at_1_per_μm_eV": 2.97, "onset_above_band_gap_eV": 1.34, "onset_of_direct_absorption_at_10_per_μm_eV": 3.12, "direct_absorption_at_589_nm_per_μm": 0, "efficiency_of_an_ideal_solar_cell_0.5_μm_thick_by_direct_absorption_percent": 2.3}, "structure": {"cell": {"a": 6.973, "b": 8.359, "c": 4.79}, "sites": [["Mg", "8g", 0.2095, 0.1413, 0.25], ["Ru", "4c", 0, 0.8677, 0.25], ["H", "8f", 0, 0.2785, 0.5155], ["H", "8g", 0.2405, 0.8875, 0.25]], "relaxed_in": "r²SCAN", "starting_structure": "a measured one, of the deuterated compound, from the Crystallography Open Database"}, "ground_state": {"method": "r²SCAN", "program": "dft", "energy_above_hull_meV_per_atom": 0, "magnetic_order": "none"}, "notes_on_the_results": {"notes": ["Every transition is moved up by 0.76 eV, which makes the least direct gap 2.96 eV, as in HSE06. The band gap in HSE06 is 1.63 eV, and without phonons nothing is absorbed between the two.", "The transition across r²SCAN's least direct gap, at a point near k = (0, 0.98, 0.28), is weak: its Kane energy 2|p|²/m is 0.47 eV, as a mean over polarisations (0.00 along a, 0.00 along b and 1.4 along c). No transition at that point up to 3.0 eV higher has a mean Kane energy of 1 eV.", "Some polarisation reaches 1 per μm at 2.96 eV, and at 3.18 eV all of them do, a spread of 0.22 eV. By axis, it is first reached at 3.18 eV along a, 3.04 eV along b and 2.96 eV along c.", "Up to 10 eV, the mean ε₂, smoothed, has peaks of 5.0 at 3.4 eV, 6.2 at 4.6 eV, 7.5 at 8.1 eV and 6.3 at 9.4 eV.", "The mean index rises by 0.1805 from 656 to 486 nm, for an Abbe number of 8.9, which doesn't count, since with phonons the crystal would absorb some of that light across its indirect gap.", "Sunlight (AM1.5G) offers 24.6 mA/cm² above the band gap of 1.63 eV, of which a film 500 nm thick on a mirror, with no reflection at its front, absorbs 2.0 by direct transitions. With only the radiative loss of a perfect absorber with that gap, a film's efficiency would be 2.3%. With so indirect a gap a real film also absorbs with a phonon's help, as silicon does, and could be far more efficient."]}, "run_times": {"this_property": ["HSE06 single point with band energies (14 atoms, 128 k-points, bands at 3 k-points): 30 s on 16 vCPUs (Intel Xeon).", "r²SCAN single point with independent-particle optics, 2 runs (14 atoms, 120 k-points): 8 s (1 k-point for the optics, 29 empty bands) and 1.8 min (45 empty bands) on 4 vCPUs (AMD EPYC).", "Together these used 16 vCPU-minutes."]}}